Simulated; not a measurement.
{"formula": "Mg3RhPt2", "space_group": "P-3m1", "property": "optical response and colour of a metal", "method": {"name": "r²SCAN", "program": "dft", "known_error": "In our tests on 21 metals, its reflectance near 633 nm missed the measured one by 4 percentage points in the median, but by 19 to 28 in copper, TiN and AuAl₂, and in an earlier test by 38 in VN."}, "notes": ["The spectrum is that of independent particles, without local fields or spin–orbit coupling. The free electrons' damping isn't calculated, but taken as 0.1 eV. The transitions between bands are smeared by 0.1 eV, and their lifetimes, which would smooth peaks and dips, are left out.", "A reflectance is a flat surface's at normal incidence, and the colour is that of its mirror reflection in daylight. They and ε are means over polarisations. The film is free-standing and has that mean ε, and the sunlight is AM1.5G. The sphere is far smaller than the wavelength, and a value for a range is a mean over photon energy.", "The lowest plasmon is taken as the first energy at which ε₁ rises through zero with an ε₂ under 2, or under 5 if that zero is sharp. The strongest peak of energy loss can lie far higher. Over 8 eV ε₁ often grazes zero, so the plasmon can be many eV wide, and another zero could have counted. Its energy hasn't been tested against measurement."], "values": {"unscreened_plasma_energy_of_free_electrons_eV": 5.6, "least_unscreened_plasma_energy_over_polarisations_eV": 5.49, "polarisation_of_plasmon_and_onset": "none, as they are those of the mean ε", "lowest_plasmon_eV": 15.74, "interband_onset_eV": null, "reflectance_percent": {"450 nm": 57, "550 nm": 65, "633 nm": 67, "650 nm": 67}, "permittivity_at_633_nm": {"ε1": -12, "ε2": 19}, "interband_ε2": {"0.5 eV": 26, "0.75 eV": 35, "1 eV": 42, "1.25 eV": 36, "1.5 eV": 28, "2 eV": 18, "3 eV": 9.2, "5 eV": 5.4}, "plasmonic_quality_−ε1/ε2_at_633_nm": 0.62, "colour_CIELAB": {"L*": 84, "a*": 0, "b*": 7, "C*": 7}, "sunlight_absorbed_by_an_opaque_piece_percent": 33, "daylight_through_a_10_nm_film_percent": 27, "width_of_hyperbolic_range_eV": 0.0, "absorption_of_a_small_sphere_in_water_um2_per_um3": {"400 to 700 nm": 20, "700 to 1350 nm": 4.1}, "mean_interband_ε2_from_800_to_2500_nm": 35}, "structure": {"cell": {"a": 4.403, "c": 10.78}, "sites": [["Mg", "2c", 0, 0, 0.2477], ["Mg", "2d", "1/3", "2/3", 0.0827], ["Mg", "2d", "1/3", "2/3", 0.5851], ["Rh", "2d", "1/3", "2/3", 0.833], ["Pt", "1a", 0, 0, 0], ["Pt", "1b", 0, 0, 0.5], ["Pt", "2d", "1/3", "2/3", 0.3328]], "relaxed_in": "r²SCAN", "starting_structure": "a guess, made by putting other elements into another crystal's structure, and relaxing or resizing it with learned potentials"}, "ground_state": {"method": "r²SCAN", "program": "dft", "energy_above_hull_meV_per_atom": 0, "magnetic_order": "none"}, "notes_on_the_results": {"notes": ["The free electrons' plasma energy is 5.60 eV (5.6 across c and 5.5 along c). The mean ε₁ first rises through zero at 6.97 eV, but with an ε₂ of 2.4 that is too damped to count as a plasmon. With such a loss a zero counts only if its width is under a fifth of its energy, and this one's width is 3.06 eV. The lowest zero that is sharp, or has little loss, is the plasmon at 15.74 eV.", "Up to 8 eV, the mean ε₂ of the transitions between bands has a local peak of 43 at 1.0 eV. It is already over 1 at 0.3 eV, the lowest energy that is looked at, so no onset is given. A clear window, in which it stays under 1 just above the plasmon, is looked for only where the plasmon lies under 5 eV.", "The absorption of a small sphere of it in water has no strong, clear peak between 0.5 and 5 eV, but rises to 85 μm² per μm³ by 5 eV. The sphere's plasmon needs ε₁ near −3.5 and a small ε₂.", "From 6.95 eV to 7.00 eV, ε₁ is negative for one polarisation and positive for another. But to count as hyperbolic it has to be larger in size than ε₂ in both, and no such range is 0.05 eV wide. Within that stretch it comes nearest at 6.98 eV, where ε is 0.05 + 2.4i across c and −0.04 + 2.3i along c."]}, "run_times": {"this_property": ["r²SCAN single point with independent-particle optics (12 atoms, 400 k-points, 171 bands, k·p interpolation between the k-points): 1.9 min on 4 vCPUs (AMD EPYC)."]}}